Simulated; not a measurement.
{"formula": "TlGaZrBr6", "space_group": "P-31c", "property": "Bader charges", "method": {"name": "r²SCAN+rVV10, with Bader's analysis of the density", "program": "our DFT code", "known_error": "In our tests on over 100 crystals, our DFT code's and VASP's mean charges of an element differed by 0.01 e in the median, and by about 0.3 e at most, in perchlorates, where our DFT code's match a calculation with all the electrons."}, "notes": ["A Bader charge is not an oxidation state: in a salt it's usually smaller, and in an alloy it also counts how the atoms share the space.", "Our own script averages the atoms' charges, and gives any maximum of the density on a bond between two like atoms of a non-metal or metalloid to those atoms.", "The values leave out spin–orbit coupling.", "The remaining notes are on the crystal's structure and ground state.", "The gap of a halide in r²SCAN+rVV10 is typically 25 to 35% too narrow, by our tests."], "values": {"mean_charges_e": {"Tl": 0.73, "Ga": 0.72, "Zr": 2.25, "Br": -0.62}, "mean_basin_volumes_Å3": {"Tl": 32.8, "Ga": 22.8, "Zr": 12.9, "Br": 39.5}}, "structure": {"cell": {"a": 7.485, "c": 12.866}, "sites": [["Tl", "2b", 0, 0, 0], ["Ga", "2c", "1/3", "2/3", 0.25], ["Zr", "2d", "2/3", "1/3", 0.25], ["Br", "12i", 0.0382, 0.3874, 0.6316]], "relaxed_in": "r²SCAN+rVV10", "starting_structure": "a calculated one from the Alexandria database"}, "ground_state": {"method": "r²SCAN+rVV10", "program": "our DFT code", "energy_above_hull_meV_per_atom": 64, "magnetic_order": "none"}, "notes_on_the_results": {"notes": ["The basins leave out 2% of the cell, where the density is under 0.001 electrons per bohr³."]}, "run_times": {"this_property": ["Our DFT code, r²SCAN+rVV10 single point with Bader charges (18 atoms, 75 k-points): 13 s on 16 vCPUs (Intel Xeon)."]}}